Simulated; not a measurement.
{"material": "amorphous P₀.₆Hf₀.₄O₁.₉₇N₀.₂₂ on 4H-SiC", "family": "amorphous insulators on GaN and silicon carbide", "design": {"channel": "4H-SiC", "host": "P", "guest": "Hf", "share": 0.4, "nitrogen": 0.1}, "what": "one periodic stack of amorphous P₀.₆Hf₀.₄O₁.₉₇N₀.₂₂ and 4H-SiC(0001), with two interfaces", "formula": "Hf12C120H24N8O69P18Si120", "method": "Quenched from the melt with the learned potential PET-MAD, and partly relaxed in r²SCAN with the channel's inner planes held. The barriers use this stack's line-up, HSE06 edges for the channel, and dielectric-dependent PBE0 edges for the vibrating glass. The channel is two mirrored halves, whose backs are capped with hydrogen and face each other across a gap.", "check_against_measurements": {"summary": "Barriers for holes were compared with 18 photoemission values from three groups, mostly of simple oxides on GaN. A change of insulator within one group's values was 0.63 eV off, against 1.03 eV for predicting no change, but among the metal oxides alone it was hardly better than predicting no change. Barriers for electrons failed the same check (1.6 eV off, no better than no change), and oxynitrides, the interface's own dipole and the other properties are unchecked.", "properties": {"barrier for holes": {"bar": "missed, with an error in a change of 0.63 eV, where 0.5 was allowed and predicting no change gives 1.03", "least_change_taken_as_resolved": "0.65 eV"}}, "failed": {"barrier for electrons": "an error in a change of 1.63 eV, against a bar of 0.50 and 1.60 for predicting no change"}}, "known_limit": "Against 12 measured cases on GaN and SiC, ten of this method's conduction edges were within about 0.8 eV, as often high as low. MgO's was about 3 eV too low, and that of an oxide of Al and Ti 1.5 eV too high. So a change in the barrier for electrons between insulators was no better than predicting none.", "caveats": ["By our own rule, a cell is partly crystallised if its cations' strongest Bragg peak is over half a perfect crystal's. Glassy ones have 0.15 to 0.4 of it, and some lie between.", "The hybrid's gaps of these glasses can miss those of real films by about 2 eV either way. Silica's is 9.9 eV against a measured 8.9 (Afanas'ev and Stesmans, 2000), and MgO's barriers on GaN are 2.3 eV for holes and 0.1 for electrons, against a measured 1.2 and 2.8 (Supardan and colleagues, 2019)."], "quench_ps": 13.8, "partly_crystallised": false, "strongest_bragg_peak_of_the_cations": 0.245, "barriers_ev": {"electrons": 2.784, "holes": 1.728}, "r2scan_gap_at_one_k_point_ev": 2.316, "largest_force_left_ev_angstrom": 0.054, "structure_from_learned_potential": {"lattice_angstrom": [[9.228, 5.328, 0.0], [-9.228, 5.328, 0.0], [0.0, 0.0, 46.983]], "sites_fractional": [["Si", 0.0015, 0.505, 0.5816], ["Si", 0.165, 0.8343, 0.581], ["Si", 0.0049, 0.0084, 0.5846], ["Si", 0.1681, 0.3336, 0.5847], ["Si", 0.3327, 0.6691, 0.5807], ["Si", 0.3309, 0.1714, 0.5841], ["Si", 0.5105, 0.5053, 0.5831], ["Si", 0.6665, 0.8395, 0.5856], ["Si", 0.4908, 0.9952, 0.5823], ["Si", 0.668, 0.3382, 0.5828], ["Si", 0.8374, 0.6706, 0.5818], ["Si", 0.8384, 0.1699, 0.5845], ["C", 0.1667, 0.6686, 0.5677], ["C", 0.3308, 0.0037, 0.5696], ["C", 0.1679, 0.1706, 0.569], ["C", 0.3383, 0.5024, 0.5716], ["C", 0.5008, 0.8355, 0.5692], ["C", 0.5011, 0.3352, 0.57], ["C", 0.6712, 0.6742, 0.5704], ["C", 0.8343, 0.0027, 0.5711], ["C", 0.6651, 0.1665, 0.5728], ["C", 0.8335, 0.5016, 0.5686], ["C", 0.0007, 0.8376, 0.5701], ["C", 0.002, 0.3374, 0.5706], ["Si", 0.1665, 0.6668, 0.5285], ["Si", 0.3325, 0.0007, 0.5294], ["Si", 0.1667, 0.1672, 0.5297], ["Si", 0.3343, 0.4998, 0.5301], ["Si", 0.5006, 0.8338, 0.5294], ["Si", 0.4998, 0.3336, 0.5297], ["Si", 0.6675, 0.6685, 0.5298], ["Si", 0.8336, 0.0005, 0.5304], ["Si", 0.6665, 0.1665, 0.5303], ["Si", 0.8331, 0.5001, 0.529], ["Si", 1.0, 0.8344, 0.5296], ["Si", 0.0004, 0.3335, 0.53], ["C", 0.1667, 0.5, 0.5164], ["C", 0.3333, 0.8333, 0.5164], ["C", 0.1667, 1.0, 0.5164], ["C", 0.3333, 0.3333, 0.5164], ["C", 0.5, 0.6667, 0.5164], ["C", 0.5, 0.1667, 0.5164], ["C", 0.6667, 0.5, 0.5164], ["C", 0.8333, 0.8333, 0.5164], ["C", 0.6667, 1.0, 0.5164], ["C", 0.8333, 0.3333, 0.5164], ["C", 0.0, 0.6667, 0.5164], ["C", 0.0, 0.1667, 0.5164], ["Si", 0.1667, 0.5, 0.4761], ["Si", 0.3333, 0.8333, 0.4761], ["Si", 0.1667, 1.0, 0.4761], ["Si", 0.3333, 0.3333, 0.4761], ["Si", 0.5, 0.6667, 0.4761], ["Si", 0.5, 0.1667, 0.4761], ["Si", 0.6667, 0.5, 0.4761], ["Si", 0.8333, 0.8333, 0.4761], ["Si", 0.6667, 1.0, 0.4761], ["Si", 0.8333, 0.3333, 0.4761], ["Si", 0.0, 0.6667, 0.4761], ["Si", 0.0, 0.1667, 0.4761], ["C", 0.1667, 0.6667, 0.4627], ["C", 0.3333, 0.0, 0.4627], ["C", 0.1667, 0.1667, 0.4627], ["C", 0.3333, 0.5, 0.4627], ["C", 0.5, 0.8333, 0.4627], ["C", 0.5, 0.3333, 0.4627], ["C", 0.6667, 0.6667, 0.4627], ["C", 0.8333, 0.0, 0.4627], ["C", 0.6667, 0.1667, 0.4627], ["C", 0.8333, 0.5, 0.4627], ["C", 0.0, 0.8333, 0.4627], ["C", 0.0, 0.3333, 0.4627], ["Si", 0.1667, 0.6667, 0.4225], ["Si", 0.3333, 0.0, 0.4225], ["Si", 0.1667, 0.1667, 0.4225], ["Si", 0.3333, 0.5, 0.4225], ["Si", 0.5, 0.8333, 0.4225], ["Si", 0.5, 0.3333, 0.4225], ["Si", 0.6667, 0.6667, 0.4225], ["Si", 0.8333, 0.0, 0.4225], ["Si", 0.6667, 0.1667, 0.4225], ["Si", 0.8333, 0.5, 0.4225], ["Si", 0.0, 0.8333, 0.4225], ["Si", 0.0, 0.3333, 0.4225], ["C", 1.0, 0.5, 0.4092], ["C", 0.1667, 0.8333, 0.4092], ["C", 0.0, 0.0, 0.4092], ["C", 0.1667, 0.3333, 0.4092], ["C", 0.3333, 0.6667, 0.4092], ["C", 0.3333, 0.1667, 0.4092], ["C", 0.5, 0.5, 0.4092], ["C", 0.6667, 0.8333, 0.4092], ["C", 0.5, 1.0, 0.4092], ["C", 0.6667, 0.3333, 0.4092], ["C", 0.8333, 0.6667, 0.4092], ["C", 0.8333, 0.1667, 0.4092], ["Si", 1.0, 0.5, 0.3689], ["Si", 0.1667, 0.8333, 0.3689], ["Si", 0.0, 0.0, 0.3689], ["Si", 0.1667, 0.3333, 0.3689], ["Si", 0.3333, 0.6667, 0.3689], ["Si", 0.3333, 0.1667, 0.3689], ["Si", 0.5, 0.5, 0.3689], ["Si", 0.6667, 0.8333, 0.3689], ["Si", 0.5, 1.0, 0.3689], ["Si", 0.6667, 0.3333, 0.3689], ["Si", 0.8333, 0.6667, 0.3689], ["Si", 0.8333, 0.1667, 0.3689], ["C", 0.1667, 0.6667, 0.3555], ["C", 0.3333, 0.0, 0.3555], ["C", 0.1667, 0.1667, 0.3555], ["C", 0.3333, 0.5, 0.3555], ["C", 0.5, 0.8333, 0.3555], ["C", 0.5, 0.3333, 0.3555], ["C", 0.6667, 0.6667, 0.3555], ["C", 0.8333, 0.0, 0.3555], ["C", 0.6667, 0.1667, 0.3555], ["C", 0.8333, 0.5, 0.3555], ["C", 0.0, 0.8333, 0.3555], ["C", 0.0, 0.3333, 0.3555], ["H", 0.1667, 0.6667, 0.3327], ["H", 0.3333, 0.0, 0.3327], ["H", 0.1667, 0.1667, 0.3327], ["H", 0.3333, 0.5, 0.3327], ["H", 0.5, 0.8333, 0.3327], ["H", 0.5, 0.3333, 0.3327], ["H", 0.6667, 0.6667, 0.3327], ["H", 0.8333, 0.0, 0.3327], ["H", 0.6667, 0.1667, 0.3327], ["H", 0.8333, 0.5, 0.3327], ["H", 0.0, 0.8333, 0.3327], ["H", 0.0, 0.3333, 0.3327], ["Si", 0.9988, 0.4937, 0.9993], ["Si", 0.164, 0.8304, 0.9995], ["Si", 0.996, 0.9985, 0.0], ["Si", 0.1781, 0.335, 0.9984], ["Si", 0.3325, 0.6657, 0.0015], ["Si", 0.3287, 0.1619, 0.0028], ["Si", 0.5022, 0.5049, 0.9993], ["Si", 0.6633, 0.8388, 0.0016], ["Si", 0.4963, 0.0, 0.9988], ["Si", 0.6634, 0.3276, 0.9997], ["Si", 0.8261, 0.6618, 0.9996], ["Si", 0.834, 0.1648, 0.9999], ["C", 0.162, 0.6637, 0.013], ["C", 0.3293, 0.9943, 0.014], ["C", 0.163, 0.1646, 0.0137], ["C", 0.3366, 0.5006, 0.014], ["C", 0.496, 0.8348, 0.0139], ["C", 0.5002, 0.3345, 0.0129], ["C", 0.6658, 0.6691, 0.0133], ["C", 0.8332, 0.001, 0.0144], ["C", 0.6661, 0.1644, 0.0131], ["C", 0.8314, 0.4964, 0.0121], ["C", 0.9966, 0.8297, 0.0119], ["C", 0.0045, 0.3311, 0.0122], ["Si", 0.1655, 0.6663, 0.0534], ["Si", 0.3325, 0.9981, 0.0538], ["Si", 0.1653, 0.1667, 0.0537], ["Si", 0.3341, 0.4998, 0.0537], ["Si", 0.4993, 0.8341, 0.0537], ["Si", 0.5005, 0.3341, 0.0534], ["Si", 0.6662, 0.6668, 0.0536], ["Si", 0.8337, 0.0008, 0.054], ["Si", 0.6665, 0.166, 0.0534], ["Si", 0.8331, 0.4992, 0.0531], ["Si", 0.9995, 0.8326, 0.0531], ["Si", 0.0013, 0.3328, 0.053], ["C", 0.1667, 0.5, 0.0669], ["C", 0.3333, 0.8333, 0.0669], ["C", 0.1667, 1.0, 0.0669], ["C", 0.3333, 0.3333, 0.0669], ["C", 0.5, 0.6667, 0.0669], ["C", 0.5, 0.1667, 0.0669], ["C", 0.6667, 0.5, 0.0669], ["C", 0.8333, 0.8333, 0.0669], ["C", 0.6667, 1.0, 0.0669], ["C", 0.8333, 0.3333, 0.0669], ["C", 0.0, 0.6667, 0.0669], ["C", 0.0, 0.1667, 0.0669], ["Si", 0.1667, 0.5, 0.1072], ["Si", 0.3333, 0.8333, 0.1072], ["Si", 0.1667, 1.0, 0.1072], ["Si", 0.3333, 0.3333, 0.1072], ["Si", 0.5, 0.6667, 0.1072], ["Si", 0.5, 0.1667, 0.1072], ["Si", 0.6667, 0.5, 0.1072], ["Si", 0.8333, 0.8333, 0.1072], ["Si", 0.6667, 1.0, 0.1072], ["Si", 0.8333, 0.3333, 0.1072], ["Si", 0.0, 0.6667, 0.1072], ["Si", 0.0, 0.1667, 0.1072], ["C", 0.1667, 0.6667, 0.1206], ["C", 0.3333, 0.0, 0.1206], ["C", 0.1667, 0.1667, 0.1206], ["C", 0.3333, 0.5, 0.1206], ["C", 0.5, 0.8333, 0.1206], ["C", 0.5, 0.3333, 0.1206], ["C", 0.6667, 0.6667, 0.1206], ["C", 0.8333, 0.0, 0.1206], ["C", 0.6667, 0.1667, 0.1206], ["C", 0.8333, 0.5, 0.1206], ["C", 0.0, 0.8333, 0.1206], ["C", 0.0, 0.3333, 0.1206], ["Si", 0.1667, 0.6667, 0.1608], ["Si", 0.3333, 0.0, 0.1608], ["Si", 0.1667, 0.1667, 0.1608], ["Si", 0.3333, 0.5, 0.1608], ["Si", 0.5, 0.8333, 0.1608], ["Si", 0.5, 0.3333, 0.1608], ["Si", 0.6667, 0.6667, 0.1608], ["Si", 0.8333, 0.0, 0.1608], ["Si", 0.6667, 0.1667, 0.1608], ["Si", 0.8333, 0.5, 0.1608], ["Si", 0.0, 0.8333, 0.1608], ["Si", 0.0, 0.3333, 0.1608], ["C", 1.0, 0.5, 0.1741], ["C", 0.1667, 0.8333, 0.1741], ["C", 0.0, 0.0, 0.1741], ["C", 0.1667, 0.3333, 0.1741], ["C", 0.3333, 0.6667, 0.1741], ["C", 0.3333, 0.1667, 0.1741], ["C", 0.5, 0.5, 0.1741], ["C", 0.6667, 0.8333, 0.1741], ["C", 0.5, 1.0, 0.1741], ["C", 0.6667, 0.3333, 0.1741], ["C", 0.8333, 0.6667, 0.1741], ["C", 0.8333, 0.1667, 0.1741], ["Si", 1.0, 0.5, 0.2144], ["Si", 0.1667, 0.8333, 0.2144], ["Si", 0.0, 0.0, 0.2144], ["Si", 0.1667, 0.3333, 0.2144], ["Si", 0.3333, 0.6667, 0.2144], ["Si", 0.3333, 0.1667, 0.2144], ["Si", 0.5, 0.5, 0.2144], ["Si", 0.6667, 0.8333, 0.2144], ["Si", 0.5, 1.0, 0.2144], ["Si", 0.6667, 0.3333, 0.2144], ["Si", 0.8333, 0.6667, 0.2144], ["Si", 0.8333, 0.1667, 0.2144], ["C", 0.1667, 0.6667, 0.2278], ["C", 0.3333, 0.0, 0.2278], ["C", 0.1667, 0.1667, 0.2278], ["C", 0.3333, 0.5, 0.2278], ["C", 0.5, 0.8333, 0.2278], ["C", 0.5, 0.3333, 0.2278], ["C", 0.6667, 0.6667, 0.2278], ["C", 0.8333, 0.0, 0.2278], ["C", 0.6667, 0.1667, 0.2278], ["C", 0.8333, 0.5, 0.2278], ["C", 0.0, 0.8333, 0.2278], ["C", 0.0, 0.3333, 0.2278], ["H", 0.1667, 0.6667, 0.2506], ["H", 0.3333, 0.0, 0.2506], ["H", 0.1667, 0.1667, 0.2506], ["H", 0.3333, 0.5, 0.2506], ["H", 0.5, 0.8333, 0.2506], ["H", 0.5, 0.3333, 0.2506], ["H", 0.6667, 0.6667, 0.2506], ["H", 0.8333, 0.0, 0.2506], ["H", 0.6667, 0.1667, 0.2506], ["H", 0.8333, 0.5, 0.2506], ["H", 0.0, 0.8333, 0.2506], ["H", 0.0, 0.3333, 0.2506], ["O", 0.9981, 0.0856, 0.9079], ["O", 0.1505, 0.8225, 0.9629], ["O", 0.6539, 0.4982, 0.9193], ["O", 0.3419, 0.5033, 0.9193], ["Hf", 0.0937, 0.8911, 0.7028], ["Hf", 0.8211, 0.9638, 0.9401], ["O", 0.7971, 0.6419, 0.9645], ["Hf", 0.337, 0.5717, 0.8069], ["P", 0.5171, 0.3992, 0.8296], ["O", 0.5577, 0.1673, 0.7424], ["O", 0.8865, 0.4946, 0.9176], ["P", 0.3113, 0.8148, 0.6301], ["O", 0.1556, 0.5064, 0.7808], ["O", 0.4992, 0.5414, 0.7049], ["O", 0.7747, 0.3723, 0.8596], ["O", 0.0232, 0.0238, 0.6183], ["O", 0.8889, 0.7253, 0.709], ["O", 0.0363, 0.7641, 0.9131], ["O", 0.7616, 0.8965, 0.685], ["O", 0.6786, 0.3673, 0.6183], ["P", 0.8039, 0.5259, 0.8471], ["N", 0.2194, 0.3594, 0.9622], ["O", 0.2934, 0.0522, 0.7232], ["P", 0.5019, 0.9203, 0.8354], ["O", 0.2108, 0.7708, 0.7082], ["O", 0.879, 0.3421, 0.6606], ["O", 0.6505, 0.8437, 0.6197], ["N", 0.4564, 0.7903, 0.8166], ["O", 0.8112, 0.1187, 0.713], ["O", 0.292, 0.3674, 0.6719], ["O", 0.5253, 0.3584, 0.7959], ["Hf", 0.5797, 0.1775, 0.8655], ["O", 0.9617, 0.2352, 0.8683], ["O", 0.7985, 0.415, 0.7129], ["Hf", 0.7999, 0.2965, 0.9358], ["N", 0.8468, 0.6509, 0.6195], ["O", 0.8817, 0.4256, 0.7694], ["O", 0.2069, 0.5195, 0.8389], ["O", 0.8311, 0.1614, 0.9642], ["O", 0.6833, 0.508, 0.6632], ["P", 0.6891, 0.5078, 0.632], ["O", 0.0676, 0.5838, 0.8797], ["P", 0.9954, 0.3839, 0.779], ["O", 0.3282, 0.1795, 0.6185], ["N", 0.5145, 0.5198, 0.9613], ["O", 0.32, 0.1509, 0.9692], ["O", 0.9378, 0.5652, 0.8294], ["O", 0.1469, 0.0017, 0.6684], ["O", 0.6642, 0.8648, 0.9679], ["O", 0.2365, 0.7224, 0.9228], ["O", 0.682, 0.0727, 0.6575], ["O", 0.4335, 0.9391, 0.8625], ["Hf", 0.5884, 0.8524, 0.6612], ["O", 0.4261, 0.5072, 0.7736], ["O", 0.998, 0.0303, 0.711], ["P", 0.9651, 0.6141, 0.8963], ["O", 0.857, 0.1784, 0.619], ["O", 0.0121, 0.334, 0.9173], ["P", 0.6731, 0.6036, 0.9412], ["O", 0.3198, 0.6579, 0.9676], ["P", 0.3895, 0.522, 0.6824], ["Hf", 0.4488, 0.154, 0.9394], ["O", 0.561, 0.5159, 0.6177], ["Hf", 0.7067, 0.5338, 0.7084], ["O", 0.9766, 0.9889, 0.9654], ["Hf", 0.7819, 0.268, 0.7374], ["P", 0.8359, 0.1959, 0.6517], ["O", 0.4403, 0.9562, 0.6167], ["O", 0.9669, 0.2682, 0.7566], ["P", 0.3243, 0.7494, 0.6937], ["O", 0.7883, 0.113, 0.9105], ["N", 0.3534, 0.8179, 0.6614], ["Hf", 0.0069, 0.4232, 0.8462], ["O", 0.2784, 0.5799, 0.6934], ["O", 0.6391, 0.5015, 0.7508], ["O", 0.9961, 0.4728, 0.9642], ["O", 0.6318, 0.0723, 0.8308], ["O", 0.4074, 0.452, 0.829], ["N", 0.6751, 0.5356, 0.8353], ["O", 0.7243, 0.7542, 0.9272], ["P", 0.8788, 0.0436, 0.697], ["O", 0.659, 0.3105, 0.964], ["P", 0.3616, 0.4078, 0.9419], ["P", 0.0032, 0.6617, 0.6326], ["O", 0.3797, 0.2951, 0.9255], ["P", 0.1862, 0.8261, 0.9308], ["P", 0.9509, 0.1917, 0.8993], ["O", 0.953, 0.3171, 0.8093], ["P", 0.4995, 0.4202, 0.7675], ["O", 0.8613, 0.6314, 0.8752], ["O", 0.3178, 0.6846, 0.6156], ["O", 0.4872, 0.0178, 0.9645], ["O", 0.0151, 0.6703, 0.6635], ["O", 0.5048, 0.292, 0.7033], ["O", 0.3935, 0.2758, 0.7513], ["Hf", 0.184, 0.5218, 0.9395], ["O", 0.4832, 0.8282, 0.7026], ["O", 0.4734, 0.6312, 0.6585], ["N", 0.1579, 0.8066, 0.6186], ["O", 0.0038, 0.5304, 0.6169], ["Hf", 0.1784, 0.1748, 0.6453], ["N", 0.4772, 0.2594, 0.8474], ["O", 0.1679, 0.3247, 0.6185], ["P", 0.4382, 0.1906, 0.7279], ["O", 0.6123, 0.2095, 0.9095], ["O", 0.2828, 0.9775, 0.9198], ["O", 0.9443, 0.1417, 0.6673]]}, "structure_after_r2scan": {"lattice_angstrom": [[9.228, 5.328, 0.0], [-9.228, 5.328, 0.0], [0.0, 0.0, 46.983]], "sites_fractional": [["Si", 0.0017, 0.5031, 0.5819], ["Si", 0.1663, 0.833, 0.5811], ["Si", 0.005, 0.006, 0.5845], ["Si", 0.1682, 0.3314, 0.585], ["Si", 0.3332, 0.6673, 0.5808], ["Si", 0.3318, 0.1696, 0.584], ["Si", 0.5107, 0.5035, 0.5832], ["Si", 0.6665, 0.8374, 0.5854], ["Si", 0.4916, 0.9939, 0.5826], ["Si", 0.6685, 0.3363, 0.5827], ["Si", 0.8378, 0.6692, 0.5818], ["Si", 0.8383, 0.1677, 0.5847], ["C", 0.1669, 0.6665, 0.5679], ["C", 0.3318, 0.0022, 0.5696], ["C", 0.1683, 0.1689, 0.5691], ["C", 0.3385, 0.5008, 0.5718], ["C", 0.5009, 0.8342, 0.5692], ["C", 0.5017, 0.3338, 0.5699], ["C", 0.6714, 0.6726, 0.5704], ["C", 0.8346, 0.0013, 0.571], ["C", 0.6657, 0.1649, 0.5729], ["C", 0.8341, 0.5001, 0.5687], ["C", 0.0015, 0.8358, 0.57], ["C", 0.0018, 0.3357, 0.5709], ["Si", 0.1664, 0.6663, 0.5287], ["Si", 0.3325, 0.0004, 0.5295], ["Si", 0.1667, 0.167, 0.5298], ["Si", 0.3344, 0.4994, 0.5302], ["Si", 0.5007, 0.8337, 0.5295], ["Si", 0.4998, 0.3333, 0.5298], ["Si", 0.6677, 0.6683, 0.5299], ["Si", 0.8337, 0.0002, 0.5305], ["Si", 0.6664, 0.166, 0.5304], ["Si", 0.8333, 0.4997, 0.5291], ["Si", 0.0001, 0.8341, 0.5296], ["Si", 0.0004, 0.3333, 0.5302], ["C", 0.1667, 0.5, 0.5164], ["C", 0.3333, 0.8333, 0.5164], ["C", 0.1667, 1.0, 0.5164], ["C", 0.3333, 0.3333, 0.5164], ["C", 0.5, 0.6667, 0.5164], ["C", 0.5, 0.1667, 0.5164], ["C", 0.6667, 0.5, 0.5164], ["C", 0.8333, 0.8333, 0.5164], ["C", 0.6667, 1.0, 0.5164], ["C", 0.8333, 0.3333, 0.5164], ["C", 0.0, 0.6667, 0.5164], ["C", 0.0, 0.1667, 0.5164], ["Si", 0.1667, 0.5, 0.4761], ["Si", 0.3333, 0.8333, 0.4761], ["Si", 0.1667, 1.0, 0.4761], ["Si", 0.3333, 0.3333, 0.4761], ["Si", 0.5, 0.6667, 0.4761], ["Si", 0.5, 0.1667, 0.4761], ["Si", 0.6667, 0.5, 0.4761], ["Si", 0.8333, 0.8333, 0.4761], ["Si", 0.6667, 1.0, 0.4761], ["Si", 0.8333, 0.3333, 0.4761], ["Si", 0.0, 0.6667, 0.4761], ["Si", 0.0, 0.1667, 0.4761], ["C", 0.1667, 0.6667, 0.4627], ["C", 0.3333, 0.0, 0.4627], ["C", 0.1667, 0.1667, 0.4627], ["C", 0.3333, 0.5, 0.4627], ["C", 0.5, 0.8333, 0.4627], ["C", 0.5, 0.3333, 0.4627], ["C", 0.6667, 0.6667, 0.4627], ["C", 0.8333, 0.0, 0.4627], ["C", 0.6667, 0.1667, 0.4627], ["C", 0.8333, 0.5, 0.4627], ["C", 0.0, 0.8333, 0.4627], ["C", 0.0, 0.3333, 0.4627], ["Si", 0.1667, 0.6667, 0.4225], ["Si", 0.3333, 0.0, 0.4225], ["Si", 0.1667, 0.1667, 0.4225], ["Si", 0.3333, 0.5, 0.4225], ["Si", 0.5, 0.8333, 0.4225], ["Si", 0.5, 0.3333, 0.4225], ["Si", 0.6667, 0.6667, 0.4225], ["Si", 0.8333, 0.0, 0.4225], ["Si", 0.6667, 0.1667, 0.4225], ["Si", 0.8333, 0.5, 0.4225], ["Si", 0.0, 0.8333, 0.4225], ["Si", 0.0, 0.3333, 0.4225], ["C", 1.0, 0.5, 0.4092], ["C", 0.1667, 0.8333, 0.4092], ["C", 0.0, 0.0, 0.4092], ["C", 0.1667, 0.3333, 0.4092], ["C", 0.3333, 0.6667, 0.4092], ["C", 0.3333, 0.1667, 0.4092], ["C", 0.5, 0.5, 0.4092], ["C", 0.6667, 0.8333, 0.4092], ["C", 0.5, 1.0, 0.4092], ["C", 0.6667, 0.3333, 0.4092], ["C", 0.8333, 0.6667, 0.4092], ["C", 0.8333, 0.1667, 0.4092], ["Si", 1.0, 0.5, 0.3689], ["Si", 0.1667, 0.8333, 0.3689], ["Si", 0.0, 0.0, 0.3689], ["Si", 0.1667, 0.3333, 0.3689], ["Si", 0.3333, 0.6667, 0.3689], ["Si", 0.3333, 0.1667, 0.3689], ["Si", 0.5, 0.5, 0.3689], ["Si", 0.6667, 0.8333, 0.3689], ["Si", 0.5, 1.0, 0.3689], ["Si", 0.6667, 0.3333, 0.3689], ["Si", 0.8333, 0.6667, 0.3689], ["Si", 0.8333, 0.1667, 0.3689], ["C", 0.1667, 0.6667, 0.3555], ["C", 0.3333, 0.0, 0.3555], ["C", 0.1667, 0.1667, 0.3555], ["C", 0.3333, 0.5, 0.3555], ["C", 0.5, 0.8333, 0.3555], ["C", 0.5, 0.3333, 0.3555], ["C", 0.6667, 0.6667, 0.3555], ["C", 0.8333, 0.0, 0.3555], ["C", 0.6667, 0.1667, 0.3555], ["C", 0.8333, 0.5, 0.3555], ["C", 0.0, 0.8333, 0.3555], ["C", 0.0, 0.3333, 0.3555], ["H", 0.1667, 0.6667, 0.3327], ["H", 0.3333, 0.0, 0.3327], ["H", 0.1667, 0.1667, 0.3327], ["H", 0.3333, 0.5, 0.3327], ["H", 0.5, 0.8333, 0.3327], ["H", 0.5, 0.3333, 0.3327], ["H", 0.6667, 0.6667, 0.3327], ["H", 0.8333, 0.0, 0.3327], ["H", 0.6667, 0.1667, 0.3327], ["H", 0.8333, 0.5, 0.3327], ["H", 0.0, 0.8333, 0.3327], ["H", 0.0, 0.3333, 0.3327], ["Si", 0.9985, 0.4935, 0.9994], ["Si", 0.1633, 0.8302, 0.9994], ["Si", 0.9951, 0.9976, 0.0002], ["Si", 0.1774, 0.3348, 0.9985], ["Si", 0.3318, 0.6654, 0.0016], ["Si", 0.328, 0.1615, 0.0027], ["Si", 0.5018, 0.5045, 0.9994], ["Si", 0.6626, 0.8378, 0.0017], ["Si", 0.4958, 0.9998, 0.9989], ["Si", 0.6633, 0.3274, 0.9997], ["Si", 0.8258, 0.6618, 0.9997], ["Si", 0.8327, 0.1638, 0.0001], ["C", 0.1617, 0.664, 0.013], ["C", 0.3287, 0.9941, 0.014], ["C", 0.1626, 0.1641, 0.0137], ["C", 0.3362, 0.5007, 0.0141], ["C", 0.4954, 0.8342, 0.0139], ["C", 0.4997, 0.3339, 0.0128], ["C", 0.6656, 0.6688, 0.0134], ["C", 0.8325, 0.0003, 0.0146], ["C", 0.6656, 0.1641, 0.0132], ["C", 0.8313, 0.4966, 0.0121], ["C", 0.9963, 0.8292, 0.0119], ["C", 0.0035, 0.3304, 0.0123], ["Si", 0.1654, 0.6663, 0.0534], ["Si", 0.3322, 0.9978, 0.0537], ["Si", 0.1651, 0.1665, 0.0536], ["Si", 0.3341, 0.4998, 0.0537], ["Si", 0.499, 0.834, 0.0537], ["Si", 0.5004, 0.334, 0.0533], ["Si", 0.666, 0.6668, 0.0536], ["Si", 0.8335, 0.0007, 0.054], ["Si", 0.6663, 0.1658, 0.0533], ["Si", 0.833, 0.4991, 0.0531], ["Si", 0.9994, 0.8324, 0.0531], ["Si", 0.0012, 0.3325, 0.053], ["C", 0.1667, 0.5, 0.0669], ["C", 0.3333, 0.8333, 0.0669], ["C", 0.1667, 1.0, 0.0669], ["C", 0.3333, 0.3333, 0.0669], ["C", 0.5, 0.6667, 0.0669], ["C", 0.5, 0.1667, 0.0669], ["C", 0.6667, 0.5, 0.0669], ["C", 0.8333, 0.8333, 0.0669], ["C", 0.6667, 1.0, 0.0669], ["C", 0.8333, 0.3333, 0.0669], ["C", 0.0, 0.6667, 0.0669], ["C", 0.0, 0.1667, 0.0669], ["Si", 0.1667, 0.5, 0.1072], ["Si", 0.3333, 0.8333, 0.1072], ["Si", 0.1667, 1.0, 0.1072], ["Si", 0.3333, 0.3333, 0.1072], ["Si", 0.5, 0.6667, 0.1072], ["Si", 0.5, 0.1667, 0.1072], ["Si", 0.6667, 0.5, 0.1072], ["Si", 0.8333, 0.8333, 0.1072], ["Si", 0.6667, 1.0, 0.1072], ["Si", 0.8333, 0.3333, 0.1072], ["Si", 0.0, 0.6667, 0.1072], ["Si", 0.0, 0.1667, 0.1072], ["C", 0.1667, 0.6667, 0.1206], ["C", 0.3333, 0.0, 0.1206], ["C", 0.1667, 0.1667, 0.1206], ["C", 0.3333, 0.5, 0.1206], ["C", 0.5, 0.8333, 0.1206], ["C", 0.5, 0.3333, 0.1206], ["C", 0.6667, 0.6667, 0.1206], ["C", 0.8333, 0.0, 0.1206], ["C", 0.6667, 0.1667, 0.1206], ["C", 0.8333, 0.5, 0.1206], ["C", 0.0, 0.8333, 0.1206], ["C", 0.0, 0.3333, 0.1206], ["Si", 0.1667, 0.6667, 0.1608], ["Si", 0.3333, 0.0, 0.1608], ["Si", 0.1667, 0.1667, 0.1608], ["Si", 0.3333, 0.5, 0.1608], ["Si", 0.5, 0.8333, 0.1608], ["Si", 0.5, 0.3333, 0.1608], ["Si", 0.6667, 0.6667, 0.1608], ["Si", 0.8333, 0.0, 0.1608], ["Si", 0.6667, 0.1667, 0.1608], ["Si", 0.8333, 0.5, 0.1608], ["Si", 0.0, 0.8333, 0.1608], ["Si", 0.0, 0.3333, 0.1608], ["C", 1.0, 0.5, 0.1741], ["C", 0.1667, 0.8333, 0.1741], ["C", 0.0, 0.0, 0.1741], ["C", 0.1667, 0.3333, 0.1741], ["C", 0.3333, 0.6667, 0.1741], ["C", 0.3333, 0.1667, 0.1741], ["C", 0.5, 0.5, 0.1741], ["C", 0.6667, 0.8333, 0.1741], ["C", 0.5, 1.0, 0.1741], ["C", 0.6667, 0.3333, 0.1741], ["C", 0.8333, 0.6667, 0.1741], ["C", 0.8333, 0.1667, 0.1741], ["Si", 1.0, 0.5, 0.2144], ["Si", 0.1667, 0.8333, 0.2144], ["Si", 0.0, 0.0, 0.2144], ["Si", 0.1667, 0.3333, 0.2144], ["Si", 0.3333, 0.6667, 0.2144], ["Si", 0.3333, 0.1667, 0.2144], ["Si", 0.5, 0.5, 0.2144], ["Si", 0.6667, 0.8333, 0.2144], ["Si", 0.5, 1.0, 0.2144], ["Si", 0.6667, 0.3333, 0.2144], ["Si", 0.8333, 0.6667, 0.2144], ["Si", 0.8333, 0.1667, 0.2144], ["C", 0.1667, 0.6667, 0.2278], ["C", 0.3333, 0.0, 0.2278], ["C", 0.1667, 0.1667, 0.2278], ["C", 0.3333, 0.5, 0.2278], ["C", 0.5, 0.8333, 0.2278], ["C", 0.5, 0.3333, 0.2278], ["C", 0.6667, 0.6667, 0.2278], ["C", 0.8333, 0.0, 0.2278], ["C", 0.6667, 0.1667, 0.2278], ["C", 0.8333, 0.5, 0.2278], ["C", 0.0, 0.8333, 0.2278], ["C", 0.0, 0.3333, 0.2278], ["H", 0.1667, 0.6667, 0.2506], ["H", 0.3333, 0.0, 0.2506], ["H", 0.1667, 0.1667, 0.2506], ["H", 0.3333, 0.5, 0.2506], ["H", 0.5, 0.8333, 0.2506], ["H", 0.5, 0.3333, 0.2506], ["H", 0.6667, 0.6667, 0.2506], ["H", 0.8333, 0.0, 0.2506], ["H", 0.6667, 0.1667, 0.2506], ["H", 0.8333, 0.5, 0.2506], ["H", 0.0, 0.8333, 0.2506], ["H", 0.0, 0.3333, 0.2506], ["O", 0.0028, 0.0859, 0.9096], ["O", 0.1483, 0.8215, 0.9626], ["O", 0.657, 0.4983, 0.9194], ["O", 0.341, 0.5035, 0.9194], ["Hf", 0.0961, 0.8749, 0.7008], ["Hf", 0.8187, 0.9618, 0.9403], ["O", 0.7966, 0.641, 0.9647], ["Hf", 0.3495, 0.5687, 0.8059], ["P", 0.5313, 0.3968, 0.8281], ["O", 0.567, 0.1559, 0.7412], ["O", 0.8876, 0.4927, 0.9175], ["P", 0.3141, 0.8125, 0.6303], ["O", 0.1642, 0.4996, 0.7807], ["O", 0.5024, 0.5304, 0.7051], ["O", 0.7854, 0.3645, 0.8585], ["O", 0.0222, 0.0173, 0.6183], ["O", 0.8921, 0.7139, 0.7089], ["O", 0.0382, 0.7603, 0.9123], ["O", 0.7654, 0.8861, 0.6843], ["O", 0.6801, 0.365, 0.6183], ["P", 0.8183, 0.5177, 0.8455], ["N", 0.2199, 0.3605, 0.9623], ["O", 0.305, 0.0403, 0.7207], ["P", 0.512, 0.9186, 0.8339], ["O", 0.2121, 0.7555, 0.7086], ["O", 0.8882, 0.3356, 0.6614], ["O", 0.6502, 0.839, 0.6196], ["N", 0.469, 0.789, 0.8149], ["O", 0.8202, 0.1079, 0.7132], ["O", 0.297, 0.3587, 0.6717], ["O", 0.5255, 0.3449, 0.795], ["Hf", 0.5877, 0.1741, 0.8653], ["O", 0.9765, 0.2362, 0.8691], ["O", 0.8088, 0.4075, 0.7134], ["Hf", 0.7996, 0.2942, 0.9358], ["N", 0.8487, 0.6496, 0.6197], ["O", 0.8876, 0.4096, 0.7703], ["O", 0.2247, 0.5177, 0.8387], ["O", 0.8279, 0.1588, 0.9644], ["O", 0.6879, 0.5036, 0.663], ["P", 0.6916, 0.5056, 0.6317], ["O", 0.0751, 0.5751, 0.881], ["P", 0.0058, 0.3721, 0.7792], ["O", 0.3298, 0.1753, 0.6183], ["N", 0.5149, 0.5202, 0.9612], ["O", 0.3201, 0.1509, 0.9691], ["O", 0.9563, 0.5596, 0.829], ["O", 0.1497, 0.9931, 0.6673], ["O", 0.6628, 0.8638, 0.968], ["O", 0.2426, 0.7272, 0.9231], ["O", 0.6871, 0.0669, 0.6589], ["O", 0.4362, 0.9376, 0.8598], ["Hf", 0.5918, 0.8452, 0.6611], ["O", 0.4254, 0.4904, 0.772], ["O", 0.0033, 0.0168, 0.7101], ["P", 0.9704, 0.6089, 0.8959], ["O", 0.8546, 0.1715, 0.6192], ["O", 0.0108, 0.3309, 0.9183], ["P", 0.6736, 0.6027, 0.9413], ["O", 0.3175, 0.6574, 0.9677], ["P", 0.3943, 0.5126, 0.6824], ["Hf", 0.4484, 0.1543, 0.9395], ["O", 0.5638, 0.5144, 0.6177], ["Hf", 0.7115, 0.5213, 0.7082], ["O", 0.973, 0.9873, 0.9657], ["Hf", 0.7922, 0.2588, 0.7373], ["P", 0.8405, 0.1888, 0.6521], ["O", 0.442, 0.9547, 0.6172], ["O", 0.9796, 0.2583, 0.7566], ["P", 0.3272, 0.7385, 0.6937], ["O", 0.7902, 0.1111, 0.9094], ["N", 0.3536, 0.8104, 0.6616], ["Hf", 0.0249, 0.4205, 0.846], ["O", 0.2822, 0.5695, 0.6931], ["O", 0.6431, 0.4896, 0.7504], ["O", 0.9974, 0.4726, 0.9643], ["O", 0.6465, 0.0691, 0.8312], ["O", 0.4299, 0.4596, 0.8282], ["N", 0.6932, 0.5283, 0.832], ["O", 0.724, 0.7534, 0.9274], ["P", 0.8845, 0.0321, 0.6965], ["O", 0.6601, 0.3103, 0.9641], ["P", 0.3611, 0.4086, 0.942], ["P", 0.006, 0.6623, 0.6325], ["O", 0.382, 0.2974, 0.9257], ["P", 0.1867, 0.8267, 0.9307], ["P", 0.9558, 0.1902, 0.9], ["O", 0.9698, 0.3081, 0.8097], ["P", 0.5012, 0.4056, 0.7663], ["O", 0.8707, 0.6243, 0.8735], ["O", 0.3207, 0.6835, 0.6156], ["O", 0.4865, 0.0184, 0.9646], ["O", 0.0193, 0.6719, 0.6636], ["O", 0.5165, 0.2843, 0.7024], ["O", 0.3996, 0.26, 0.7502], ["Hf", 0.1843, 0.5242, 0.9392], ["O", 0.4858, 0.8178, 0.7026], ["O", 0.4788, 0.6241, 0.6588], ["N", 0.1603, 0.805, 0.6188], ["O", 0.0043, 0.5294, 0.6173], ["Hf", 0.1789, 0.1671, 0.6451], ["N", 0.4898, 0.2599, 0.8472], ["O", 0.1669, 0.3191, 0.6188], ["P", 0.4476, 0.1783, 0.7264], ["O", 0.6128, 0.2068, 0.9093], ["O", 0.2805, 0.9789, 0.9199], ["O", 0.9488, 0.1318, 0.6668]]}, "definitions": "The barrier for holes is the channel's valence edge less the insulator's, and that for electrons is the insulator's conduction edge less the channel's. By our own rule, the glass's valence edge passes over one filled level for every 20 anions, which in oxides usually puts it 0.2 to 0.7 eV under the highest, and with nitrogen can put it further. Its conduction edge passes over up to as many empty levels that are spread over fewer than ten atoms.", "run_times": ["r²SCAN and HSE06 on the channel's crystal (8 atoms): 8 s on 16 vCPUs (Intel Xeon).", "melt, quench and vibrations of the glass with PET-MAD, 6 runs (112 atoms): 1,265 to 1,587 s each on 4 vCPUs (AMD EPYC, Intel Xeon).", "r²SCAN relaxation of the glass in the DFT code, 5 runs (112 atoms): 428 to 1,208 s each on 16 vCPUs (Intel Xeon).", "levels of the glass in the DFT code, once with HSE06 and twice with dielectric-dependent PBE0, 5 runs (112 atoms): 635 to 1,369 s each on 16 vCPUs (Intel Xeon).", "r²SCAN relaxation of the glass in the DFT code, with no result: 1,023 s on 16 vCPUs (Intel Xeon).", "melt and quench of the insulator on the channel with PET-MAD, 10 runs (275 atoms): 867 to 1,496 s each on 16 vCPUs (AMD EPYC, Intel Xeon).", "r²SCAN relaxation of the stack in the DFT code, 10 runs (371 atoms): 258 to 709 s each on 16 vCPUs (Intel Xeon)."]}